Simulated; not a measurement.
{"material": "amorphous Al₀.₇Zr₀.₃O₁.₂N₀.₃ on 4H-SiC", "family": "amorphous insulators on GaN and silicon carbide", "design": {"channel": "4H-SiC", "host": "Al", "guest": "Zr", "share": 0.3, "nitrogen": 0.2}, "what": "one cell of amorphous Al₀.₇Zr₀.₃O₁.₂N₀.₃", "formula": "Al32Zr14N14O55", "method": "Quenched from the melt with the learned potential PET-MAD, which also gave the vibrations, and relaxed with its cell in r²SCAN (our DFT code). The gap with vibrations is from one snapshot, so its difference from the gap at rest is noisy. A gap is at Γ. It passes over one filled level for every 20 anions, and up to as many empty ones that are spread over fewer than ten atoms. The optical permittivity is from r²SCAN in VASP.", "check_against_measurements": {"summary": "Barriers for holes were compared with 18 photoemission values from three groups, mostly of simple oxides on GaN. A change of insulator within one group's values was 0.63 eV off, against 1.03 eV for predicting no change, but among the metal oxides alone it was hardly better than predicting no change. Barriers for electrons failed the same check (1.6 eV off, no better than no change), and oxynitrides, the interface's own dipole and the other properties are unchecked.", "properties": {"barrier for holes": {"bar": "missed, with an error in a change of 0.63 eV, where 0.5 was allowed and predicting no change gives 1.03", "least_change_taken_as_resolved": "0.65 eV"}}, "failed": {"barrier for electrons": "an error in a change of 1.63 eV, against a bar of 0.50 and 1.60 for predicting no change"}}, "known_limit": "Against 12 measured cases on GaN and SiC, ten of this method's conduction edges were within about 0.8 eV, as often high as low. MgO's was about 3 eV too low, and that of an oxide of Al and Ti 1.5 eV too high. So a change in the barrier for electrons between insulators was no better than predicting none.", "caveats": ["By our own rule, a cell is partly crystallised if its cations' strongest Bragg peak is over half a perfect crystal's. Glassy ones have 0.15 to 0.4 of it, and some lie between.", "The hybrid's gaps of these glasses can miss those of real films by about 2 eV either way. Silica's is 9.9 eV against a measured 8.9 (Afanas'ev and Stesmans, 2000), and MgO's barriers on GaN are 2.3 eV for holes and 0.1 for electrons, against a measured 1.2 and 2.8 (Supardan and colleagues, 2019)."], "quench_ps": 13.8, "partly_crystallised": false, "density_g_cm3": 3.798, "optical_permittivity_zz": 3.62, "gap_ev": {"r2scan": 3.492, "hse06": 4.412, "dielectric_dependent_pbe0": 5.391, "dielectric_dependent_pbe0_with_vibrations": 5.34}, "cations": {"Al": {"anions_around": 4.344, "median_bond_angstrom": 1.822}, "Zr": {"anions_around": 6.143, "median_bond_angstrom": 2.147}}, "largest_force_left_ev_angstrom": 0.03, "structure_from_learned_potential": {"lattice_angstrom": [[11.188, 0.0, 0.0], [0.0, 11.188, 0.0], [0.0, 0.0, 11.188]], "sites_fractional": [["N", 0.1208, 0.8054, 0.9074], ["Al", 0.6143, 0.9097, 0.472], ["N", 0.4893, 0.294, 0.1272], ["O", 0.3558, 0.483, 0.291], ["Al", 0.0094, 0.7775, 0.7917], ["O", 0.9275, 0.0706, 0.0992], ["Zr", 0.0643, 0.0254, 0.2311], ["Zr", 0.6343, 0.8068, 0.7646], ["Al", 0.3919, 0.9492, 0.6304], ["O", 0.8187, 0.7005, 0.2194], ["O", 0.2911, 0.9745, 0.8547], ["Al", 0.5839, 0.1648, 0.0809], ["O", 0.7077, 0.6868, 0.6153], ["Zr", 0.6393, 0.655, 0.2559], ["O", 0.6979, 0.0425, 0.5194], ["Zr", 0.2052, 0.5053, 0.1719], ["Al", 0.6794, 0.5787, 0.5036], ["Al", 0.3326, 0.511, 0.6492], ["N", 0.5019, 0.7782, 0.2197], ["Zr", 0.8489, 0.8585, 0.3169], ["N", 0.3276, 0.0544, 0.5163], ["N", 0.6506, 0.6154, 0.824], ["O", 0.9004, 0.8225, 0.4802], ["O", 0.1259, 0.1583, 0.6656], ["O", 0.1561, 0.9648, 0.0728], ["Zr", 0.312, 0.7735, 0.8528], ["O", 0.1241, 0.91, 0.5313], ["O", 0.6796, 0.989, 0.7924], ["Al", 0.1439, 0.9687, 0.9141], ["O", 0.3036, 0.1419, 0.0089], ["O", 0.4776, 0.434, 0.6701], ["Al", 0.2118, 0.7613, 0.5611], ["N", 0.2238, 0.3866, 0.0151], ["O", 0.025, 0.8412, 0.2268], ["O", 0.7349, 0.1574, 0.0023], ["O", 0.1338, 0.183, 0.162], ["O", 0.715, 0.9482, 0.1906], ["Al", 0.8363, 0.1158, 0.47], ["Zr", 0.4018, 0.3199, 0.9759], ["N", 0.0511, 0.5934, 0.1119], ["O", 0.5115, 0.9753, 0.3683], ["Al", 0.7875, 0.6167, 0.7352], ["Al", 0.6084, 0.0502, 0.6596], ["O", 0.9126, 0.42, 0.2037], ["Al", 0.1504, 0.2267, 0.0103], ["Al", 0.9752, 0.9111, 0.5791], ["Zr", 0.4852, 0.3615, 0.2927], ["O", 0.0261, 0.4361, 0.5541], ["O", 0.6846, 0.8067, 0.3792], ["O", 0.8353, 0.277, 0.4658], ["O", 0.1219, 0.1273, 0.3881], ["Al", 0.7988, 0.0807, 0.1917], ["O", 0.2664, 0.6257, 0.9628], ["O", 0.8854, 0.5053, 0.6919], ["Al", 0.3849, 0.1045, 0.8509], ["Al", 0.8608, 0.4259, 0.5469], ["O", 0.8557, 0.7439, 0.7974], ["O", 0.3352, 0.8389, 0.0444], ["O", 0.2707, 0.6734, 0.2], ["O", 0.5265, 0.2759, 0.4748], ["Al", 0.6421, 0.5379, 0.968], ["Al", 0.2237, 0.2887, 0.6935], ["O", 0.642, 0.4516, 0.247], ["Al", 0.3793, 0.2097, 0.4834], ["Al", 0.9081, 0.1578, 0.9686], ["N", 0.1993, 0.4512, 0.7365], ["N", 0.2775, 0.6022, 0.5219], ["O", 0.8608, 0.1522, 0.8159], ["O", 0.6964, 0.4371, 0.5848], ["Zr", 0.9486, 0.4651, 0.0146], ["O", 0.2741, 0.9926, 0.2517], ["Zr", 0.1753, 0.4547, 0.4602], ["O", 0.4934, 0.0293, 0.1212], ["Al", 0.9899, 0.0956, 0.7373], ["Al", 0.6924, 0.1423, 0.8471], ["N", 0.5477, 0.8855, 0.6174], ["Zr", 0.1501, 0.7664, 0.0935], ["O", 0.5166, 0.4477, 0.9155], ["O", 0.3554, 0.2256, 0.3258], ["O", 0.3883, 0.6224, 0.7563], ["Al", 0.2025, 0.2272, 0.295], ["O", 0.9931, 0.291, 0.9929], ["Al", 0.5625, 0.9294, 0.2249], ["Al", 0.1924, 0.5025, 0.8945], ["O", 0.3167, 0.8172, 0.4369], ["Al", 0.3254, 0.0018, 0.0998], ["N", 0.5465, 0.6025, 0.4091], ["Al", 0.4735, 0.7526, 0.0599], ["O", 0.456, 0.0668, 0.7151], ["O", 0.526, 0.1655, 0.9204], ["N", 0.8171, 0.5217, 0.4098], ["O", 0.0351, 0.5356, 0.8687], ["Al", 0.1627, 0.0691, 0.5312], ["O", 0.1052, 0.5919, 0.352], ["O", 0.7787, 0.4765, 0.9984], ["Al", 0.5865, 0.3303, 0.6124], ["O", 0.5006, 0.7973, 0.8985], ["O", 0.3207, 0.2447, 0.81], ["O", 0.0807, 0.6913, 0.6697], ["N", 0.2817, 0.3248, 0.5443], ["Zr", 0.3798, 0.662, 0.362], ["O", 0.1514, 0.3745, 0.2951], ["N", 0.8896, 0.045, 0.3282], ["Al", 0.3523, 0.9615, 0.3821], ["O", 0.5738, 0.6263, 0.0752], ["O", 0.7018, 0.2023, 0.2242], ["Al", 0.516, 0.5367, 0.7833], ["O", 0.0689, 0.1081, 0.8973], ["O", 0.9361, 0.067, 0.581], ["O", 1.0, 0.9303, 0.7381], ["Zr", 0.9478, 0.5864, 0.2812], ["O", 0.2979, 0.8301, 0.6769], ["Zr", 0.7819, 0.3579, 0.302], ["Al", 0.0471, 0.5273, 0.6997], ["O", 0.6429, 0.2085, 0.7018]]}, "structure_after_r2scan": {"lattice_angstrom": [[11.085, 0.077, 0.196], [0.077, 10.987, 0.029], [0.196, 0.029, 11.552]], "sites_fractional": [["N", 0.1084, 0.8112, 0.9088], ["Al", 0.6119, 0.9227, 0.4626], ["N", 0.4947, 0.2801, 0.1127], ["O", 0.3767, 0.4736, 0.2863], ["Al", 0.0041, 0.7794, 0.7943], ["O", 0.9212, 0.0779, 0.105], ["Zr", 0.062, 0.0225, 0.2312], ["Zr", 0.6383, 0.8123, 0.748], ["Al", 0.3935, 0.9512, 0.6245], ["O", 0.8164, 0.703, 0.2197], ["O", 0.2854, 0.9754, 0.851], ["Al", 0.574, 0.1444, 0.0519], ["O", 0.7162, 0.6865, 0.6195], ["Zr", 0.6395, 0.6546, 0.2601], ["O", 0.6994, 0.0523, 0.51], ["Zr", 0.2115, 0.4942, 0.1809], ["Al", 0.688, 0.5884, 0.5047], ["Al", 0.3292, 0.5027, 0.6516], ["N", 0.4946, 0.776, 0.2394], ["Zr", 0.846, 0.8629, 0.3189], ["N", 0.3247, 0.053, 0.5129], ["N", 0.6426, 0.6165, 0.8242], ["O", 0.9009, 0.8229, 0.4748], ["O", 0.1225, 0.1554, 0.6676], ["O", 0.1563, 0.9595, 0.0763], ["Zr", 0.321, 0.7761, 0.8434], ["O", 0.1219, 0.9053, 0.5362], ["O", 0.6878, 0.9942, 0.7732], ["Al", 0.1426, 0.9724, 0.9224], ["O", 0.3018, 0.1371, 0.0103], ["O", 0.4782, 0.429, 0.6731], ["Al", 0.2125, 0.7609, 0.5644], ["N", 0.2211, 0.3862, 0.0183], ["O", 0.0235, 0.8318, 0.2322], ["O", 0.7282, 0.1528, 0.9924], ["O", 0.1338, 0.1825, 0.1663], ["O", 0.7126, 0.9593, 0.1988], ["Al", 0.8417, 0.1215, 0.4683], ["Zr", 0.3961, 0.3146, 0.9712], ["N", 0.059, 0.593, 0.1162], ["O", 0.5092, 0.9843, 0.3611], ["Al", 0.785, 0.6121, 0.7415], ["Al", 0.6097, 0.057, 0.6502], ["O", 0.9198, 0.4349, 0.2094], ["Al", 0.1434, 0.2264, 0.0171], ["Al", 0.9699, 0.905, 0.5788], ["Zr", 0.504, 0.3354, 0.2752], ["O", 0.0329, 0.4427, 0.5579], ["O", 0.6832, 0.8097, 0.3796], ["O", 0.8502, 0.2838, 0.4684], ["O", 0.1221, 0.1196, 0.3884], ["Al", 0.7968, 0.0928, 0.2052], ["O", 0.2604, 0.6324, 0.9544], ["O", 0.8856, 0.4978, 0.6976], ["Al", 0.3844, 0.0996, 0.841], ["Al", 0.8681, 0.4311, 0.5498], ["O", 0.8511, 0.7412, 0.7994], ["O", 0.3414, 0.8359, 0.0389], ["O", 0.2909, 0.6613, 0.1798], ["O", 0.532, 0.2717, 0.4774], ["Al", 0.6291, 0.5465, 0.9692], ["Al", 0.221, 0.2846, 0.7], ["O", 0.6458, 0.458, 0.2574], ["Al", 0.3835, 0.2102, 0.4857], ["Al", 0.9051, 0.158, 0.9705], ["N", 0.1946, 0.4476, 0.7454], ["N", 0.2762, 0.5969, 0.5275], ["O", 0.8648, 0.1591, 0.8178], ["O", 0.7007, 0.4414, 0.5788], ["Zr", 0.9408, 0.4732, 0.0241], ["O", 0.2766, 0.9969, 0.2498], ["Zr", 0.1817, 0.4465, 0.4618], ["O", 0.4928, 0.0168, 0.1123], ["Al", 0.9828, 0.0934, 0.7295], ["Al", 0.6981, 0.1434, 0.8351], ["N", 0.5512, 0.8935, 0.6049], ["Zr", 0.1493, 0.7586, 0.0765], ["O", 0.5083, 0.4486, 0.9158], ["O", 0.3636, 0.2198, 0.3314], ["O", 0.3819, 0.617, 0.7535], ["Al", 0.2126, 0.2105, 0.2936], ["O", 0.9835, 0.2958, 0.003], ["Al", 0.5593, 0.928, 0.2235], ["Al", 0.1867, 0.5035, 0.8982], ["O", 0.313, 0.8136, 0.4345], ["Al", 0.3251, 0.9969, 0.0977], ["N", 0.5521, 0.6103, 0.4199], ["Al", 0.4257, 0.7202, 0.111], ["O", 0.4523, 0.0754, 0.703], ["O", 0.5231, 0.1543, 0.9056], ["N", 0.8317, 0.5338, 0.4149], ["O", 0.0281, 0.5389, 0.8772], ["Al", 0.1581, 0.0666, 0.5308], ["O", 0.1275, 0.5848, 0.3396], ["O", 0.7699, 0.4925, 0.0071], ["Al", 0.59, 0.3324, 0.6062], ["O", 0.492, 0.8245, 0.8465], ["O", 0.3146, 0.2428, 0.8152], ["O", 0.0786, 0.6915, 0.6755], ["N", 0.2841, 0.3245, 0.5551], ["Zr", 0.3855, 0.6507, 0.3748], ["O", 0.1651, 0.3627, 0.3025], ["N", 0.8921, 0.0486, 0.3291], ["Al", 0.3495, 0.9599, 0.3798], ["O", 0.5534, 0.6242, 0.0817], ["O", 0.7098, 0.2205, 0.2491], ["Al", 0.5125, 0.5334, 0.7827], ["O", 0.0661, 0.112, 0.9101], ["O", 0.9365, 0.0675, 0.5773], ["O", 0.9869, 0.9292, 0.733], ["Zr", 0.9617, 0.6059, 0.2834], ["O", 0.2988, 0.8311, 0.6724], ["Zr", 0.7939, 0.3728, 0.3146], ["Al", 0.0471, 0.5269, 0.7067], ["O", 0.649, 0.2133, 0.6969]]}, "run_times": ["r²SCAN and HSE06 on the channel's crystal in our DFT code (8 atoms): 8 s on 16 vCPUs (Intel Xeon).", "melt, quench and vibrations of the glass with PET-MAD, 6 runs (115 atoms): 2,243 to 3,361 s each on 4 vCPUs (AMD EPYC).", "r²SCAN relaxation of the glass in our DFT code, 6 runs (115 atoms): 124 to 427 s each on 16 vCPUs (AMD EPYC).", "levels of the glass in our DFT code, once with HSE06 and twice with dielectric-dependent PBE0, 6 runs (115 atoms): 169 to 324 s each on 16 vCPUs (AMD EPYC, Intel Xeon).", "melt and quench of the insulator on the channel with PET-MAD, 10 runs (289 atoms): 1,290 to 4,561 s each on 16 vCPUs (AMD EPYC).", "r²SCAN relaxation of the stack in our DFT code, 10 runs (385 atoms): 181 to 527 s each on 16 vCPUs (AMD EPYC, Intel Xeon)."]}